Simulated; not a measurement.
{"formula": "SrAgSb2", "space_group": "Pnma", "property": "orbital make-up of the electronic states", "method": {"name": "r²SCAN+rVV10, with Löwdin's projections of the states", "program": "our DFT code", "known_error": "In our tests on 61 crystals, our DFT code and VASP agreed within 0.05 eV on a centre and 1 point on a share nine times in ten, but another choice of orbitals often changes a share by 10 to 60% of itself, and typically moves a centre by 0.1 eV, or by 0.3 for an early metal's d and 0.7 for a metal's p."}, "notes": ["Our DFT code projects the states on free atoms' orbitals, made orthogonal by Löwdin's method, and our own script averages over energy, so counts and shares are approximate.", "A shell's centre is the mean energy of the middle 80% of its filled states, over all its element's atoms, and its marks are the means around their 10% and 90% points. Its count includes its share of the bonds, so a formally empty shell has one too.", "Energies are from the Fermi level, and states are counted down to −12 eV, or −17 for Sb 5s and Sb 5p. A shell may have gaps between its marks, so its centre is a mean and needn't be a level. Weight in a distant band can pull a mark far out, and the centre too.", "Densities of states are of both spins, and are converged to about 5%, except beside narrow peaks and in dips. Those at the Fermi level are averaged over about 0.1 eV, so beside a steep edge they take in its tail.", "The rest of the states lies in shells that aren't named, such as most elements' outer s, or in no orbital, as between the atoms. Most metals' empty p shells aren't projected on, so their neighbours' counts and shares take in part of that weight.", "The empty d shell of Sr is projected on for the shares, and not for the counts.", "The d shell of Sr is wide enough to take in part of the neighbours' states, so its weight at the Fermi level can be too high.", "These states are calculated without spin–orbit coupling, which would split Sb 5p."], "values": {"filled_shells": {"Ag 4d": {"electrons_per_atom": 9.8, "centre_eV": -4.78, "lower_mark_eV": -5.4, "upper_mark_eV": -3.6}, "Sb 5s": {"electrons_per_atom": 1.8, "centre_eV": -9.0, "lower_mark_eV": -10.5, "upper_mark_eV": -4.5}, "Sb 5p": {"electrons_per_atom": 3.9, "centre_eV": -2.19, "lower_mark_eV": -5.1, "upper_mark_eV": -0.4}}, "states_at_the_fermi_level_per_eV_per_atom": 0.53, "mean_states_per_eV_per_atom_in_ranges_from_the_fermi_level": {"−1.5 to 0 eV": 0.62, "−0.3 to 0 eV": 0.56, "0 to 0.3 eV": 0.46, "0 to 1.5 eV": 0.24}, "shares_at_the_fermi_level_percent": {"Sb 5p": 69, "Sr 4d": 18, "Ag 4d": 7, "Sb 5s": 1, "the rest": 4}, "states_at_the_fermi_level_per_eV_per_atom_of_its_element": {"Sr 4d": 0.38, "Ag 4d": 0.16, "Sb 5s": 0.013, "Sb 5p": 0.73}}, "structure": {"cell": {"a": 21.918, "b": 4.46, "c": 4.565}, "sites": [["Sr", "4c", 0.1234, 0.25, 0.2165], ["Ag", "4c", 0.2511, 0.25, 0.7173], ["Sb", "4c", 0.0023, 0.25, 0.7065], ["Sb", "4c", 0.3271, 0.25, 0.2172]], "relaxed_in": "r²SCAN+rVV10", "starting_structure": "a calculated one from the Alexandria database"}, "ground_state": {"method": "r²SCAN+rVV10", "program": "our DFT code", "energy_above_hull_meV_per_atom": 62, "magnetic_order": "none"}, "notes_on_the_results": {"notes": ["Within 1.5 eV of the Fermi level the density of states, per eV and atom and averaged over about 0.1 eV, is highest (0.74) at −1.10 eV. Within 1.5 eV of the Fermi level it is lowest (0.12) at the upper end of that range."]}, "run_times": {"this_property": ["Our DFT code, r²SCAN+rVV10 single point with density of states, 2 runs (16 atoms, 192 k-points, 675-point k-mesh for the density of states): 92 s to 2.2 min each on 16 vCPUs (Intel Xeon).", "Of these, the runs added for the analysis of the shells (methods run: r²SCAN+rVV10) used 36 vCPU-minutes.", "Of these, the runs added for the analysis of the Fermi level (methods run: r²SCAN+rVV10) used 25 vCPU-minutes.", "A calculation may also rest on runs that weren't added for it."]}}